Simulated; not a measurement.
{"layers_of": "NH2", "formula": "H2N", "series": "Only the coverage changes.", "face": "TiSi(210)", "about": "Part of a network of reactions for the thermal atomic layer deposition of TiSi on itself. The slab was cut from the crystal at rev-vdW-DF2's lattice (a = 6.520, b = 3.632, c = 4.994 Å), and is 8.2 Å thick, with its lowest 56% of atoms held and Si outermost. In rev-vdW-DF2 it had the lowest surface energy of 38 endings of 9 low-index faces that aren't polar, each in its smallest cell, at chemical potentials midway between those of the film's equilibria with its two neighbouring solids. In rev-vdW-DF2's tests of this slab with Cl, CO and an adatom, a finer k-mesh than the energies' moved an energy of adsorption by up to 0.005 eV (0.3%), a wider cell (where the site was the same) by 0.006 eV (0.4%), and more held layers by 0.03 eV (1.6%), where the percentages are of those energies' mean size.", "method": "Plane-wave PAW DFT in our DFT code. rev-vdW-DF2 made the structures and vibrations, from starts that learned potentials proposed, and r²SCAN+rVV10, optB88-vdW and RPBE are single points on those structures. optB88-vdW is close kin to rev-vdW-DF2, so their agreement shows little. RPBE has no dispersion, so it binds large fragments too weakly, to the slab and to each other. A star marks what is adsorbed. Energies are electronic, with no zero-point energy unless they say so. PET-MAD ran with D3 dispersion. The slab is Ti32Si32, with its lowest 36 atoms held, in a cell of 0.97 nm² by 25 Å, with a dipole correction. Its k-mesh is 2×2 shifted for structures and 3×3 shifted for energies, which are extrapolated from a Gaussian smearing of 0.2 eV. Each energy had a search for lower electronic states. rev-vdW-DF2's also tested for a magnet, and the other methods have spin only where it found one. Each layer is the lowest that was found with every copy whole and touching the slab, and with no atom of the slab over about 1.8 Å from its site. It has to repeat with the cell, so an order that doesn't fit is missed. Copies may not come within bonding distance, of about 1.25 single bonds, except by metal, Si or B atoms, or as bare P. Nothing here tests a layer against breaking up, or against a compound of the film.", "known_errors": ["Against 9 binding energies of H, O and small molecules on Ru, Rh and Ir, derived from measurements, the mean absolute error was 0.33 eV (29% of the mean size) in rev-vdW-DF2, 0.49 (43%) in r²SCAN+rVV10, 0.33 (29%) in optB88-vdW and 0.29 (25%) in RPBE. In rev-vdW-DF2, all of them were too strong. RPBE's error is mostly that of NH₃ and two alkanes, which it binds too weakly or not at all. In rev-vdW-DF2, 7 differences between them of over 0.2 eV (0.61 on average) were 25% off, and 100% had the right sign. So rev-vdW-DF2 missed our pass mark (0.2 eV and 25%, with differences under 50% off and 85% right in sign). Trends between faces are barely tested. No measured case had a halogen, a precursor or a large ligand, or was on Mo or a compound.", "Against the 7 densest layers seen in vacuum on Ru and Rh, the mean absolute error was 0.10 of a layer (17% of the mean size) in rev-vdW-DF2, 0.14 (23%) in r²SCAN+rVV10, 0.10 (17%) in optB88-vdW and 0.08 (14%) in RPBE. Ours end where one more molecule binds by under 30 kT, partly at assumed temperatures, and Cl's and Br's were 56% and 31% too dense in rev-vdW-DF2, though slow sticking may limit the measured ones. Against 2 measured falls of binding with coverage on Ru, the mean absolute error was 0.18 eV (41% of the mean size) in rev-vdW-DF2, 0.15 (34%) in r²SCAN+rVV10, 0.18 (40%) in optB88-vdW and 0.07 (16%) in RPBE. So rev-vdW-DF2 met our pass mark (20% in the layers, and 0.2 eV and 50% in the falls). No measured case was of a large ligand, or on Mo or a compound.", "For 42 random fragments and faces, a search twice as long from another seed differed by 0.010 eV a copy on average over 216 counts (4% of their mean change with coverage), and 0.24 at worst, where no atom of the slab had moved by over 0.8 Å. Where one had, it was 0.037 eV a copy on average over 69 counts (11% of their mean change with coverage), and 0.23 at worst.", "In 54 random cases with no spin in the narrower cells, VASP's r²SCAN+rVV10 gave the changes in a copy's mean energy with coverage within 0.011 eV of this program's on average (2.4% of their mean size), and 0.05 eV at worst."], "search": "At each count the learned potential PET-MAD began 64 to 112 relaxations, of ordered and random arrangements and of changes to the lowest. Another learned potential also ranked the lowest, with short anneals. DFT relaxed up to 5 of each count, and a lower one may exist.", "reaction": "NH3(g) → NH2* + 0.5 H2(g)", "how_to_read": "A further copy's energy is the mean for those added since the row before. Structures have z from the clean slab's highest atom. Distances between copies leave out H. Only the last listed copy vibrates, with everything else still, and it needn't be a typical one.", "clean_face_in_rev-vdW-DF2": {"sides_Å": [[10.96, 0.0], [-4.55, 8.89]], "repeats_of_its_smallest_cell": 2, "work_function_eV": 4.59, "highest_atoms_Å": "Si 6.18 3.92 -0.66; Si 3.90 8.36 -0.66; Si 1.31 2.72 -0.66; Si -0.97 7.17 -0.66; Ti 3.59 3.91 -0.83; Ti 1.31 8.36 -0.83; Ti -0.22 0.63 -0.83; Ti -2.49 5.07 -0.83; Ti 5.59 6.35 -0.42; Ti 7.86 1.90 -0.42; Ti 0.66 5.27 -0.41; Ti 2.94 0.82 -0.42; Si 2.96 6.28 0.00; Si 5.24 1.83 0.00; Si -0.94 3.18 0.00; Si -3.21 7.63 0.00"}, "layers": [{"copies": 1, "per_nm²": 1.0, "each_further_copy_eV": {"rev-vdW-DF2": -0.73, "r²SCAN+rVV10": -0.74, "optB88-vdW": -0.75, "RPBE": -0.27, "range": "0.48 eV, 77% of their mean size (0.02 eV without RPBE)", "signs": "agree"}, "in_rev-vdW-DF2": {"copies_by_their_bonds": {"N to 1 Si and 1 Ti": 1}, "bonds_to_the_slab_Å": {"N–Si": "1.89", "N–Ti": "2.16"}, "mean_bader_charge_e": -0.71, "work_function_eV": 4.05, "largest_move_of_a_slab_atom_Å": 0.14, "the_last_copy's_wavenumbers_cm-1": "170 312 479 572 732 796 1501 3338 3429", "structure_Å": "N 6.52 1.91 1.39; H 6.55 2.77 1.96; H 6.52 1.10 2.02"}}, {"copies": 4, "per_nm²": 4.1, "each_further_copy_eV": {"rev-vdW-DF2": -0.61, "r²SCAN+rVV10": -0.59, "optB88-vdW": -0.63, "RPBE": -0.13, "range": "0.50 eV, 102% of their mean size (0.04 eV without RPBE)", "signs": "agree"}, "mean_of_all_copies_eV": {"rev-vdW-DF2": -0.64, "r²SCAN+rVV10": -0.63, "optB88-vdW": -0.66, "RPBE": -0.17}, "in_rev-vdW-DF2": {"copies_by_their_bonds": {"N to 1 Si and 1 Ti": 4}, "bonds_to_the_slab_Å": {"N–Si": "1.89", "N–Ti": "2.17 to 2.18"}, "to_the_nearest_other_copy_Å": "4.88", "mean_bader_charge_e": -0.75, "work_function_eV": 2.93, "largest_move_of_a_slab_atom_Å": 0.16, "the_last_copy's_wavenumbers_cm-1": "170 295 467 564 695 787 1487 3328 3430", "structure_Å": "N 6.48 1.98 1.42; H 6.51 2.85 1.95; H 6.48 1.18 2.07; N 4.21 6.42 1.42; H 4.21 5.63 2.07; H 4.23 7.30 1.95; N -0.09 4.10 1.42; H 0.63 3.60 1.96; H -0.74 4.56 2.07; N -2.36 8.54 1.42; H -1.64 8.05 1.96; H -3.01 9.00 2.06"}}, {"copies": 6, "per_nm²": 6.2, "each_further_copy_eV": {"rev-vdW-DF2": -0.29, "r²SCAN+rVV10": -0.24, "optB88-vdW": -0.35, "RPBE": 0.34, "range": "0.69 eV, 226% of their mean size (0.11 eV without RPBE)", "signs": "differ, but only by RPBE's"}, "mean_of_all_copies_eV": {"rev-vdW-DF2": -0.52, "r²SCAN+rVV10": -0.5, "optB88-vdW": -0.55, "RPBE": 0.0}, "in_rev-vdW-DF2": {"copies_by_their_bonds": {"N to 1 Si and 1 Ti": 4, "N to 2 Ti": 2}, "bonds_to_the_slab_Å": {"N–Si": "1.84 to 1.90", "N–Ti": "2.17 to 2.29"}, "to_the_nearest_other_copy_Å": "3.19 to 3.68", "mean_bader_charge_e": -0.71, "work_function_eV": 2.75, "largest_move_of_a_slab_atom_Å": 0.29, "the_last_copy_is_bonded": "N to 1 Si and 1 Ti", "the_last_copy's_wavenumbers_cm-1": "165 300 473 552 705 789 1483 3321 3415", "structure_Å": "N -0.05 4.04 1.45; H 0.73 3.52 1.86; H -0.62 4.48 2.17; N 4.23 6.42 1.40; H 4.19 7.30 1.93; H 4.28 5.63 2.06; N 9.55 1.06 1.12; H 9.21 0.24 1.63; H 9.94 1.69 1.82; N -2.43 8.66 1.41; H -1.79 8.16 2.04; H -3.12 9.16 1.98; N 0.90 7.12 1.13; H 0.03 7.30 1.63; H 1.64 7.05 1.84; N 6.49 1.88 1.44; H 6.50 2.75 1.99; H 6.45 1.08 2.07"}}, {"copies": 8, "per_nm²": 8.2, "each_further_copy_eV": {"rev-vdW-DF2": -0.32, "r²SCAN+rVV10": -0.34, "optB88-vdW": -0.4, "RPBE": 0.24, "range": "0.64 eV, 197% of their mean size (0.08 eV without RPBE)", "signs": "differ, but only by RPBE's"}, "mean_of_all_copies_eV": {"rev-vdW-DF2": -0.47, "r²SCAN+rVV10": -0.46, "optB88-vdW": -0.52, "RPBE": 0.06}, "in_rev-vdW-DF2": {"copies_by_their_bonds": {"N to 1 Si and 1 Ti": 4, "N to 1 Ti": 2, "N to 2 Ti": 2}, "bonds_to_the_slab_Å": {"N–Si": "1.85 to 1.89", "N–Ti": "2.01 to 2.27"}, "to_the_nearest_other_copy_Å": "2.82 to 3.22", "mean_bader_charge_e": -0.67, "work_function_eV": 2.77, "largest_move_of_a_slab_atom_Å": 0.35, "the_last_copy_is_bonded": "N to 1 Si and 1 Ti", "the_last_copy's_wavenumbers_cm-1": "245 386 476 666 780 891 1468 3247 3361", "structure_Å": "N -2.57 8.86 1.45; H -1.93 8.51 2.16; H -3.29 9.44 1.89; N 0.54 5.14 1.79; H 1.35 5.14 2.42; H -0.21 4.64 2.28; N 5.42 6.36 1.81; H 4.75 5.78 2.32; H 5.82 7.04 2.46; N 2.09 7.48 1.11; H 2.73 8.04 1.68; H 1.36 7.05 1.71; N 3.15 2.73 1.12; H 2.27 2.99 1.58; H 3.88 2.74 1.85; N 6.50 2.05 1.44; H 6.54 2.98 1.87; H 6.47 1.33 2.17; N 9.47 0.85 1.13; H 9.78 1.50 1.85; H 9.24 -0.04 1.58; N -2.74 6.06 1.14; H -1.85 6.08 1.66; H -3.52 5.77 1.74"}}, {"copies": 10, "per_nm²": 10.3, "each_further_copy_eV": {"rev-vdW-DF2": 0.35, "r²SCAN+rVV10": 0.31, "optB88-vdW": 0.3, "RPBE": 1.07, "range": "0.77 eV, 152% of their mean size (0.05 eV without RPBE)", "signs": "agree"}, "mean_of_all_copies_eV": {"rev-vdW-DF2": -0.31, "r²SCAN+rVV10": -0.3, "optB88-vdW": -0.35, "RPBE": 0.26}, "in_rev-vdW-DF2": {"copies_by_their_bonds": {"N to 1 Si and 1 Ti": 6, "N to 2 Ti": 2, "N to 1 Ti": 2}, "bonds_to_the_slab_Å": {"N–Si": "1.83 to 1.93", "N–Ti": "2.09 to 2.20"}, "to_the_nearest_other_copy_Å": "2.60 to 2.99", "mean_bader_charge_e": -0.69, "work_function_eV": 2.62, "largest_move_of_a_slab_atom_Å": 0.56, "the_last_copy_is_bonded": "N to 1 Ti", "the_last_copy's_wavenumbers_cm-1": "197 272 395 436 612 714 1505 3308 3393", "structure_Å": "N -2.09 8.26 1.58; H -1.26 7.72 1.90; H -2.59 8.62 2.39; N 4.51 4.72 1.12; H 3.92 5.15 1.84; H 5.17 4.07 1.58; N 6.79 0.28 1.12; H 6.19 0.70 1.84; H 7.44 -0.37 1.58; N 0.36 6.40 1.79; H 0.75 7.35 1.79; H 0.68 5.96 2.66; N 8.55 2.67 1.43; H 8.05 3.55 1.57; H 8.57 2.16 2.32; N 0.19 3.82 1.58; H 1.01 3.28 1.90; H -0.32 4.18 2.39; N -0.26 1.17 1.19; H -0.98 0.87 1.86; H 0.63 1.34 1.69; N 6.27 7.12 1.43; H 5.77 8.00 1.57; H 6.30 6.61 2.32; N -2.54 5.62 1.19; H -3.25 5.32 1.86; H -1.65 5.79 1.69; N 2.63 1.95 1.79; H 2.96 1.51 2.66; H 3.02 2.90 1.79"}}, {"copies": 12, "per_nm²": 12.3, "each_further_copy_eV": {"rev-vdW-DF2": 0.1, "r²SCAN+rVV10": 0.04, "optB88-vdW": 0.08, "RPBE": 0.9, "range": "0.86 eV, 307% of their mean size (0.06 eV without RPBE)", "signs": "agree"}, "mean_of_all_copies_eV": {"rev-vdW-DF2": -0.24, "r²SCAN+rVV10": -0.25, "optB88-vdW": -0.28, "RPBE": 0.37}, "in_rev-vdW-DF2": {"copies_by_their_bonds": {"N to 1 Si and 1 Ti": 6, "N to 2 Ti": 4, "N to 1 Ti": 1, "N to 1 Si": 1}, "bonds_to_the_slab_Å": {"N–Si": "1.79 to 1.87", "N–Ti": "2.12 to 2.25"}, "to_the_nearest_other_copy_Å": "2.57 to 2.85", "mean_bader_charge_e": -0.7, "work_function_eV": 2.46, "largest_move_of_a_slab_atom_Å": 0.6, "the_last_copy_is_bonded": "N to 2 Ti", "the_last_copy's_wavenumbers_cm-1": "272 359 405 666 698 831 1495 3239 3327", "structure_Å": "N 0.07 5.86 1.87; H 0.14 5.11 2.57; H 0.58 6.64 2.29; N 6.84 2.33 1.45; H 7.12 3.31 1.50; H 7.08 1.84 2.31; N -2.72 5.56 1.19; H -3.45 5.22 1.81; H -1.78 5.55 1.66; N -1.87 8.12 1.50; H -1.18 7.38 1.74; H -2.26 8.47 2.39; N 1.01 1.16 1.12; H 0.63 2.08 1.36; H 0.84 0.58 1.95; N 3.92 1.90 1.19; H 3.87 1.47 2.12; H 3.51 2.85 1.32; N 4.88 4.80 1.12; H 5.47 4.06 1.49; H 4.35 5.16 1.93; N 3.16 7.07 1.99; H 4.10 7.00 2.37; H 2.51 6.66 2.66; N 1.10 8.89 1.24; H 0.25 8.52 1.66; H 1.94 8.57 1.74; N 6.28 7.31 1.37; H 5.80 8.22 1.44; H 6.29 6.84 2.28; N 2.20 4.17 1.22; H 1.70 3.37 1.59; H 2.48 4.73 2.03; N 9.22 0.83 1.11; H 9.53 1.45 1.87; H 8.61 0.11 1.53"}}, {"copies": 13, "per_nm²": 13.3, "each_further_copy_eV": {"rev-vdW-DF2": 0.48, "r²SCAN+rVV10": 0.48, "optB88-vdW": 0.47, "RPBE": 1.15, "range": "0.68 eV, 105% of their mean size (0.01 eV without RPBE)", "signs": "agree"}, "mean_of_all_copies_eV": {"rev-vdW-DF2": -0.18, "r²SCAN+rVV10": -0.19, "optB88-vdW": -0.22, "RPBE": 0.43}, "in_rev-vdW-DF2": {"copies_by_their_bonds": {"N to 1 Si and 1 Ti": 6, "N to 2 Ti": 4, "N to 1 Si": 2, "N to 1 Ti": 1}, "bonds_to_the_slab_Å": {"N–Si": "1.80 to 1.87", "N–Ti": "2.11 to 2.24"}, "to_the_nearest_other_copy_Å": "2.55 to 2.89", "mean_bader_charge_e": -0.7, "work_function_eV": 2.54, "largest_move_of_a_slab_atom_Å": 0.61, "the_last_copy_is_bonded": "N to 2 Ti", "the_last_copy's_wavenumbers_cm-1": "323 363 406 680 816 833 1507 3251 3351", "structure_Å": "N 0.23 6.02 1.81; H 0.64 5.53 2.62; H 0.60 6.97 1.91; N 6.86 2.36 1.42; H 7.11 3.34 1.49; H 7.07 1.86 2.29; N -2.65 5.58 1.21; H -3.39 5.22 1.83; H -1.73 5.58 1.69; N -1.85 8.14 1.48; H -1.15 7.41 1.73; H -2.23 8.51 2.36; N 1.02 1.11 1.05; H 0.65 1.98 1.47; H 0.85 0.45 1.82; N 3.92 1.93 1.17; H 3.87 1.52 2.11; H 3.47 2.86 1.28; N 4.87 4.81 1.11; H 5.46 4.07 1.50; H 4.35 5.19 1.91; N 3.20 7.11 2.00; H 4.12 7.04 2.42; H 2.51 6.76 2.66; N 1.11 8.94 1.22; H 0.25 8.66 1.69; H 1.94 8.66 1.75; N 6.31 7.28 1.36; H 5.80 8.18 1.40; H 6.30 6.82 2.27; N 2.19 4.18 1.20; H 1.65 3.41 1.60; H 2.49 4.75 2.00; N 10.24 3.23 1.95; H 10.51 4.13 2.34; H 9.34 3.00 2.38; N 9.23 0.78 1.02; H 9.64 1.28 1.82; H 8.61 0.06 1.41"}}, {"copies": 14, "per_nm²": 14.4, "mean_of_all_copies_eV": {"rev-vdW-DF2": -0.11, "r²SCAN+rVV10": -0.13, "optB88-vdW": -0.17, "RPBE": 0.45}, "in_rev-vdW-DF2": {"copies_by_their_bonds": {"N to 1 Si": 4, "N to 1 Si and 1 Ti": 4, "H to 1 Ti; N to 1 Si and 2 Ti": 3, "N to 2 Ti": 2, "N to 1 Si and 2 Ti": 1}, "bonds_to_the_slab_Å": {"H–Ti": "1.99 to 2.12", "N–Si": "1.77 to 1.85", "N–Ti": "2.13 to 2.57"}, "to_the_nearest_other_copy_Å": "2.61 to 2.70", "mean_bader_charge_e": -0.79, "work_function_eV": 2.01, "largest_move_of_a_slab_atom_Å": 1.47, "the_last_copy_is_bonded": "N to 1 Si", "the_last_copy's_wavenumbers_cm-1": "193 280 397 530 680 807 1508 3318 3408", "structure_Å": "N 6.79 8.16 1.03; H 6.37 8.97 1.50; H 6.33 7.35 1.49; N 4.34 2.62 0.94; H 3.83 2.73 1.83; H 4.63 3.66 0.76; N 6.29 2.82 2.79; H 7.16 2.67 3.30; H 5.52 2.94 3.46; N 0.04 5.12 1.71; H -0.82 5.66 1.91; H 0.72 5.24 2.47; N 2.86 4.62 2.72; H 2.17 3.87 2.84; H 3.12 5.03 3.62; N 0.18 2.71 2.74; H -0.20 3.19 3.56; H 0.30 1.72 2.92; N 9.22 0.97 1.02; H 9.47 1.44 1.90; H 8.83 0.06 1.29; N 2.01 6.78 0.98; H 1.49 6.95 1.85; H 2.59 7.63 0.74; N 2.42 0.95 1.82; H 1.82 1.76 1.63; H 2.86 1.04 2.74; N 5.42 0.30 1.56; H 6.11 -0.18 2.14; H 4.54 0.25 2.07; N 7.11 5.48 0.96; H 7.60 6.00 1.70; H 6.74 4.65 1.44; N 4.60 6.43 1.83; H 5.16 5.89 2.50; H 4.29 7.28 2.32; N 9.01 3.56 0.88; H 8.66 4.46 1.26; H 8.40 2.90 1.41; N -1.93 7.24 2.47; H -0.94 7.35 2.72; H -2.46 7.49 3.31"}}], "denser_layers": "With 15 copies PET-MAD's relaxations left no such layer: two copies came within bonding distance (28 starts); one of the slab's atoms left its site (3 starts); a copy rose out of contact with the slab (1 start). DFT didn't try that count. So the last row is where the search ended, and a real layer may saturate before or after it.", "unevenness": "In rev-vdW-DF2 these counts lie above patches of a thinner and a denser layer: 10 (0.25 eV a cell). Either the copies gather into islands, or the denser layer rebuilds the face, or the cell or the search missed a lower arrangement.", "lower_structures": ["In rev-vdW-DF2, with 14 in the cell, a start in which two copies came within bonding distance ended 0.56 eV a cell lower, so that layer is at best metastable."], "whether_the_methods_agree_on_further_copies": {"margin_eV": 0.05, "on_each_member's_sign": {"agree": 4, "disagree": 2, "too_close_to_tell": 1}, "on_each_pair's_order": {"agree": 20, "disagree": 0, "too_close_to_tell": 1}}, "doubts": ["Some of these results are doubtful; see the notes after them."], "notes_on_the_results": {"doubts": ["With 14 in the cell, atoms of the slab move by up to 1.5 Å, which the listed structures don't show. So those energies include a lifting of atoms or a rebuilding of the face, which wasn't searched for itself. They can lie several eV a cell above the lowest, so no further copy's energy is listed between such a row and the next."]}, "run_times": ["a search for a fragment's layers with the learned potential PET-MAD (112 atoms): 3,870 s on 16 vCPUs (Intel Xeon).", "anneals by molecular dynamics, and relaxations with a learned potential, and not DFT, 8 runs (67 to 106 atoms): 90 to 154 s each on one shared H100.", "relaxations with a learned potential, and not DFT, 8 runs (67 to 106 atoms): 1 to 5 s each on one shared H100.", "rev-vdW-DF2 relaxation of a slab in our DFT code, 35 runs (64 to 106 atoms): 23 to 296 s each on 16 vCPUs (AMD EPYC, Intel Xeon).", "rev-vdW-DF2 single point on a slab in our DFT code, with a search for lower electronic states, 10 runs (64 to 106 atoms): 60 to 714 s each on 16 vCPUs (AMD EPYC, Intel Xeon).", "r²SCAN+rVV10 single point on a slab in our DFT code, with a search for lower electronic states, 9 runs (64 to 106 atoms): 95 to 447 s each on 16 vCPUs (AMD EPYC, Intel Xeon).", "optB88-vdW single point on a slab in our DFT code, with a search for lower electronic states, 9 runs (64 to 106 atoms): 29 to 123 s each on 16 vCPUs (AMD EPYC, Intel Xeon).", "RPBE single point on a slab in our DFT code, with a search for lower electronic states, 9 runs (64 to 106 atoms): 23 to 54 s each on 16 vCPUs (AMD EPYC, Intel Xeon).", "rev-vdW-DF2 force constants of an adsorbate by finite differences in our DFT code, 8 runs (67 to 106 atoms): 146 to 596 s each on 16 vCPUs (AMD EPYC, Intel Xeon)."]}